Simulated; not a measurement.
{"formula": "Mn4NiAuN2", "space_group": "P-6m2", "property": "electric field gradients and quadrupole couplings", "method": {"name": "r²SCAN", "program": "our DFT code", "known_error": "These runs use our DFT code's usual PAW data, as the ground state did."}, "notes": ["The gradients are for atoms at rest. Vzz is the tensor's principal value of largest size. A coupling is the size of eQVzz/h, for the isotope's tabulated quadrupole moment Q (Stone, IAEA, INDC(NDS)-0833, 2021). A site's number counts its element's sites in the structure's order.", "Spin–orbit coupling is left out, which can move the gradients at and beside Au. In our tests it moved some heavy elements' by next to nothing, and Bi's in Bi₂Se₃ by over half.", "The gradients are those of the magnetic state, whose order, uneven filling of the orbitals or slight distortion can give a site a gradient or an asymmetry that the structure's symmetry forbids. Where it makes a site's atoms differ, the largest is given. An NQR line leaves out the hyperfine field of that order, which would split it.", "The remaining notes are on the crystal's structure and ground state.", "r²SCAN can give a metal moments that are too large, or that the real one lacks, and can choose the wrong order.", "r²SCAN's large moments on Mn made several metals' volumes over 5% too large in our tests."], "caution": "Some of these results are doubtful; see the notes after them.", "structure": {"cell": {"a": 2.907, "c": 12.966}, "sites": [["Mn", "2g", 0, 0, 0.3267], ["Mn", "2h", "1/3", "2/3", 0.1462], ["Ni", "1a", 0, 0, 0], ["Au", "1d", "1/3", "2/3", 0.5], ["N", "2i", "2/3", "1/3", 0.2397]], "relaxed_in": "r²SCAN", "starting_structure": "a calculated one from the Open Quantum Materials Database"}, "values": {"sites": {"Mn1": {"Vzz_1e21_V_per_m2": -1.72, "asymmetry": 0.43, "isotope": "55Mn", "quadrupole_coupling_size_MHz": 13.7, "highest_NQR_line_MHz": 3.99}, "Mn2": {"Vzz_1e21_V_per_m2": -1.99, "asymmetry": 0.1, "isotope": "55Mn", "quadrupole_coupling_size_MHz": 15.9, "highest_NQR_line_MHz": 4.75}, "Ni": {"Vzz_1e21_V_per_m2": -3.53, "asymmetry": 0.92, "isotope": "61Ni", "quadrupole_coupling_size_MHz": 13.8, "highest_NQR_line_MHz": 7.83}, "Au": {"Vzz_1e21_V_per_m2": 5.29, "asymmetry": 0.79, "Vzz_axis": "at right angles to c (towards a neighbouring Au)", "isotope": "197Au", "quadrupole_coupling_size_MHz": 69.9, "highest_NQR_line_MHz": 38.4}, "N": {"Vzz_1e21_V_per_m2": -0.96, "asymmetry": 0.28, "isotope": "14N", "quadrupole_coupling_size_MHz": 0.473, "highest_NQR_line_MHz": 0.388}}}, "ground_state": {"method": "r²SCAN", "program": "our DFT code", "energy_above_hull_meV_per_atom": 97, "magnetic_order": "antiferromagnetic"}, "notes_on_the_results": {"notes": ["At Au, a coarser mesh of k-points changes the gradient by 12%.", "By Löwdin's projections in our DFT code, Au's d orbitals hold 9.70 electrons, and dxy + dx²−y² − (dxz + dyz)/2 − dz² is −0.01, with z along the axis of Vzz. These counts move charge from anions to cations, so they compare only between sites with like neighbours, and to about 0.03 electron. A positive imbalance makes Vzz more positive, but uneven p orbitals, which aren't counted, often outweigh it.", "The gradient at Au is less sure than the known error says. Those of linear gold(I) were 11 to 38% too small, and those of square-planar gold(III) up to 1.9 mm/s off, most of all where the measured one is near zero.", "The gradient at Ni is less sure than the known error says. In our repeats of gradients over 0.3 × 10²¹ V/m² that passed our other checks, our DFT code's and VASP's sizes differed by over a quarter at 17 of 48 sites of Ni, against 4% of the sites of most other elements.", "At Mn1, Mn2, Ni and N, a coarser mesh of k-points may change the gradient by up to a quarter, or by 0.04 × 10²¹ V/m² where it is small.", "Where the asymmetry is near 1, Vzz's sign and axis say little.", "The remaining notes are on the crystal's structure and ground state.", "In its magnetic order, a distortion shifts atoms by up to 0.06 Å, which is averaged out in the structure that is given."]}, "run_times": {"this_property": ["Our DFT code, r²SCAN single point with electric field gradients (16 atoms, 1,008 k-points, spin-polarised): 82 s on 16 vCPUs (Intel Xeon).", "Our DFT code, r²SCAN single point with electric field gradients on a coarser k-mesh as a check (16 atoms, 468 k-points, spin-polarised): 92 s on 16 vCPUs (Intel Xeon).", "Our DFT code, r²SCAN single point (16 atoms, 468 k-points, spin-polarised): 37 s on 16 vCPUs (AMD EPYC).", "Together these used 56 vCPU-minutes."]}}